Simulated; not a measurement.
{"formula": "Y4Ru3Pd", "space_group": "P4/mmm", "property": "plasma frequency and Fermi velocity", "method": {"name": "r²SCAN", "program": "The DFT code and BoltzTraP2 26.3.1", "known_error": "In our tests on 28 metals, its plasma frequencies missed the measured ones by 13% in the median and were mostly too high, most of all in the magnets Fe and FeSn, at 1.7 and 2.6 times the measured."}, "notes": ["BoltzTraP2 interpolated the bands from 135 irreducible k-points. The sums over the Fermi surface are at 300 K, without spin–orbit coupling. The plasma frequency is Drude's, unscreened. All electrons are taken to have one mean free path λ, which isn't calculated. Correlations that make electrons heavier are left out."], "caution": "The crystal's structure or ground state is in some doubt; see the notes after the results.", "values": {"plasma_frequency_eV": 5.25, "rms_fermi_velocity_1e5_m_per_s": 6.71, "resistivity_times_mean_free_path_1e-16_ohm_m2": 12.9, "lowest_plasma_frequency_eV": 5.12, "highest_plasma_frequency_eV": 5.49, "resistivity_times_mean_free_path_along_best_axis_1e-16_ohm_m2": 11.6, "resistivity_times_mean_free_path_along_worst_axis_1e-16_ohm_m2": 13.6}, "structure": {"cell": {"a": 4.83, "c": 6.823}, "sites": [["Y", "4i", 0, 0.5, 0.2452], ["Ru", "1a", 0, 0, 0], ["Ru", "1b", 0, 0, 0.5], ["Ru", "1c", 0.5, 0.5, 0], ["Pd", "1d", 0.5, 0.5, 0.5]], "relaxed_in": "r²SCAN", "starting_structure": "a calculated one from the Alexandria database"}, "ground_state": {"method": "r²SCAN", "program": "dft", "energy_above_hull_meV_per_atom": 18, "magnetic_order": "none"}, "notes_on_the_results": {"notes": ["The plasma frequency is 5.12 eV in the ab plane and 5.49 along c, with a root mean square of 5.25. On their own k-mesh, these sums have 0.47 states per eV and atom at the Fermi level.", "The resistivity times λ is 13.6 × 10⁻¹⁶ Ω m² in the ab plane and 11.6 along c, with a harmonic mean of 12.9.", "The remaining notes are on the crystal's structure and ground state.", "Another structure of this formula, one built by analogy with a form of Y₄PdAg₃, in space group P4/mmm too but with its atoms arranged differently, lies 6 meV per atom below the crystal."]}, "run_times": {"this_property": ["r²SCAN single point with band energies, 2 runs (8 atoms, 256 k-points): 12 s (bands at 60 k-points) and 14 s (bands at 135 k-points) on 4 vCPUs (AMD EPYC).", "r²SCAN single point with band energies (8 atoms, 256 k-points, bands at 320 k-points): 10 s on 16 vCPUs (AMD EPYC).", "BoltzTraP2, band interpolation and Boltzmann transport, 2 runs (8 atoms, 7 bands): 7 s (135 irreducible k-points) and 8 s (60 irreducible k-points) on 4 vCPUs (Intel Xeon).", "Together these used 5.4 vCPU-minutes."]}}